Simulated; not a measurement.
{"formula": "TaRu2Zn", "space_group": "Fm-3m", "property": "Bader charges", "method": {"name": "r²SCAN, with Bader's analysis of the density", "program": "our DFT code", "known_error": "In our tests on over 100 crystals, our DFT code's and VASP's mean charges of an element differed by 0.01 e in the median, and by about 0.3 e at most, in perchlorates, where our DFT code's match a calculation with all the electrons."}, "notes": ["A Bader charge is not an oxidation state: in a salt it's usually smaller, and in an alloy it also counts how the atoms share the space.", "Our own script averages the atoms' charges, and gives any maximum of the density on a bond between two like atoms of a non-metal or metalloid to those atoms.", "Electrons between the atoms, as in an electride, count as an atom's unless the density has a maximum there.", "The values leave out spin–orbit coupling."], "structure": {"cell": {"a": 6.142}, "sites": [["Ta", "4a", 0, 0, 0], ["Ru", "8c", 0.25, 0.25, 0.25], ["Zn", "4b", 0.5, 0.5, 0.5]], "relaxed_in": "r²SCAN", "starting_structure": "a calculated one from the Open Quantum Materials Database"}, "values": {"mean_charges_e": {"Ta": 1.36, "Ru": -0.82, "Zn": 0.27}, "mean_basin_volumes_Å3": {"Ta": 12.8, "Ru": 17.1, "Zn": 11.0}}, "ground_state": {"method": "r²SCAN", "program": "our DFT code", "energy_above_hull_meV_per_atom": 8, "magnetic_order": "none"}, "notes_on_the_results": {"notes": ["The remaining notes are on the crystal's structure and ground state.", "The crystal lies 8 meV per atom above another structure of this formula, one from OQMD in space group P4/mmm."]}, "run_times": {"this_property": ["Our DFT code, r²SCAN single point with Bader charges (4 atoms, 15×15×15 k-mesh): 17 s on 4 vCPUs (Intel Xeon)."]}}